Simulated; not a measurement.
{"series": "2.46 guests per nm² at the asymmetric 35.4° boundary (1 -4 1)/(-11 -4 5) (Σ27) of Cu (fcc)", "what_changes": "the guest", "about": "These values are gathered from the members' own records, and the series may have further members that aren't given here. A pair of members is compared in the methods that have both. The methods disagree on it if two put it in opposite orders, each by more than any stated margin, and it's otherwise too close to tell if one is within that margin. Signs are counted likewise. A percentage is null where the mean size is within the margin. Agreement between methods doesn't show that they're right.", "quantities": [{"quantity": "the added specific resistance at 300 K, in fΩ m²", "methods_and_checks": ["Plane-wave DFT, of one flat boundary in a small repeat, which r²SCAN relaxed from learned potentials' proposals. Clean, it has about 0.17 fΩ m² in r²SCAN. A resistance is from the Landauer transmission, and leaves out the perfect crystals' ballistic one. We found no usable measurement of what a known amount of an impurity adds to a boundary's resistance. On elemental metals' clean boundaries this method missed its lab check, as in earlier studies, since real polycrystals resisted up to several times as much. These energies haven't been compared with measurements."], "members": [{"member": "C", "note": "The host has changed its form, which the added resistance includes. With the guests taken out again, r²SCAN relaxes it to 0.08 eV a repeat above the clean form, where it has 0.168 fΩ m² against the clean form's 0.167. ", "r²SCAN": 0.182, "PBEsol": 0.18, "LAK": 0.185}, {"member": "O", "note": "The host has changed its form, which the added resistance includes. With the guests taken out again, r²SCAN relaxes it to 0.07 eV a repeat below the clean form, where it has 0.167 fΩ m² against the clean form's 0.167. ", "r²SCAN": 0.326, "PBEsol": 0.317, "LAK": 0.332}], "agreement": {"margin": 0.003, "all methods": {"on_each_member's_sign": {"agree": 2, "disagree": 0}, "on_each_pair's_order": {"agree": 1, "disagree": 0}}, "PBEsol against r²SCAN": {"on_each_member's_sign": {"agree": 2, "disagree": 0}, "on_each_pair's_order": {"agree": 1, "disagree": 0}, "mean_difference": -0.0055, "mean_absolute_difference_as_percent_of_the_mean_size": 2.2, "mean_absolute_difference_in_changes_between_members_as_percent_of_their_mean_size": 4.9}, "LAK against r²SCAN": {"on_each_member's_sign": {"agree": 2, "disagree": 0}, "on_each_pair's_order": {"agree": 1, "disagree": 0}, "mean_difference": 0.0045, "mean_absolute_difference_as_percent_of_the_mean_size": 1.8, "mean_absolute_difference_in_changes_between_members_as_percent_of_their_mean_size": 2.1}}}, {"quantity": "the segregation energy from the bulk, in eV for each guest, which favours the boundary if negative", "methods_and_checks": ["Plane-wave DFT, of one flat boundary in a small repeat, which r²SCAN relaxed from learned potentials' proposals. Clean, it has about 0.17 fΩ m² in r²SCAN. A resistance is from the Landauer transmission, and leaves out the perfect crystals' ballistic one. We found no usable measurement of what a known amount of an impurity adds to a boundary's resistance. On elemental metals' clean boundaries this method missed its lab check, as in earlier studies, since real polycrystals resisted up to several times as much. These energies haven't been compared with measurements."], "members": [{"member": "C", "note": "The host has changed its form, which the added resistance includes. With the guests taken out again, r²SCAN relaxes it to 0.08 eV a repeat above the clean form, where it has 0.168 fΩ m² against the clean form's 0.167. ", "r²SCAN": -1.28, "PBEsol": -1.23, "RPBE": -1.09}, {"member": "O", "note": "The host has changed its form, which the added resistance includes. With the guests taken out again, r²SCAN relaxes it to 0.07 eV a repeat below the clean form, where it has 0.167 fΩ m² against the clean form's 0.167. ", "r²SCAN": -1.36, "PBEsol": -1.36, "RPBE": -1.16}], "agreement": {"margin": 0.1, "all methods": {"on_each_member's_sign": {"agree": 2, "disagree": 0}, "on_each_pair's_order": {"agree": 0, "disagree": 0, "too_close_to_tell": 1}}, "PBEsol against r²SCAN": {"on_each_member's_sign": {"agree": 2, "disagree": 0}, "on_each_pair's_order": {"agree": 0, "disagree": 0, "too_close_to_tell": 1}, "mean_difference": 0.025, "mean_absolute_difference_as_percent_of_the_mean_size": 1.9, "mean_absolute_difference_in_changes_between_members_as_percent_of_their_mean_size": null}, "RPBE against r²SCAN": {"on_each_member's_sign": {"agree": 2, "disagree": 0}, "on_each_pair's_order": {"agree": 0, "disagree": 0, "too_close_to_tell": 1}, "mean_difference": 0.195, "mean_absolute_difference_as_percent_of_the_mean_size": 14.8, "mean_absolute_difference_in_changes_between_members_as_percent_of_their_mean_size": null}}}]}